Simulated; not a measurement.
{"formula": "Co2CrS4", "space_group": "Imma", "property": "orbital make-up of the electronic states", "method": {"name": "r²SCAN, with Löwdin's projections of the states", "program": "our DFT code", "known_error": "In our tests on 61 crystals, our DFT code and VASP agreed within 0.05 eV on a centre and 1 point on a share nine times in ten, but another choice of orbitals often changes a share by 10 to 60% of itself, and typically moves a centre by 0.1 eV, or by 0.3 for an early metal's d and 0.7 for a metal's p."}, "notes": ["Our DFT code projects the states on free atoms' orbitals, made orthogonal by Löwdin's method, and our own script averages over energy, so counts and shares are approximate.", "A shell's centre is the mean energy of the middle 80% of its filled states, over all its element's atoms, and its marks are the means around their 10% and 90% points. Its count includes its share of the bonds, so a formally empty shell has one too.", "Energies are from the valence-band top, and states are counted down to −12 eV, or −17 for Cr 3d and S 3p. A shell may have gaps between its marks, so its centre is a mean and needn't be a level. Weight in a distant band can pull a mark far out, and the centre too.", "The shares of the highest filled and the lowest empty state are means over any states that are degenerate with them. Those within 0.3 eV can differ, since a flatter band nearby can outweigh that state.", "The rest of the states lies in shells that aren't named, such as most elements' outer s, or in no orbital, as between the atoms. Most metals' empty p shells aren't projected on, so their neighbours' counts and shares take in part of that weight.", "The remaining notes are on the crystal's structure and ground state.", "r²SCAN's large moments can open a gap in a chalcogenide or pnictide of Fe, Co or Ni that is really a metal, as FeSe is, though a real gap may also be over twice as wide.", "r²SCAN can choose the wrong magnetic order, or give one to a crystal that really has none."], "values": {"filled_shells": {"Co 3d": {"electrons_per_atom": 7.5, "centre_eV": -2.35, "lower_mark_eV": -4.8, "upper_mark_eV": -0.9}, "Cr 3d": {"electrons_per_atom": 4.7, "centre_eV": -2.47, "lower_mark_eV": -6.2, "upper_mark_eV": -1.0}, "S 3p": {"electrons_per_atom": 4.7, "centre_eV": -3.82, "lower_mark_eV": -6.0, "upper_mark_eV": -1.3}}, "shares_within_0.3_eV_of_the_valence_band_top_percent": {"S 3p": 51, "Co 3d": 40, "Cr 3d": 6, "the rest": 3}, "shares_within_0.3_eV_of_the_conduction_band_bottom_percent": {"Co 3d": 66, "S 3p": 15, "Cr 3d": 8, "the rest": 10}, "shares_of_the_highest_filled_state_percent": {"S 3p": 58, "Co 3d": 40, "the rest": 2}, "shares_of_the_lowest_empty_state_percent": {"Co 3d": 64, "Cr 3d": 15, "S 3p": 11, "the rest": 11}}, "structure": {"cell": {"a": 6.831, "b": 6.86, "c": 9.707}, "sites": [["Co", "4a", 0, 0, 0], ["Co", "4e", 0, 0.25, 0.6251], ["Cr", "4c", 0.25, 0.25, 0.25], ["S", "8h", 0, 0.0123, 0.2355], ["S", "8i", 0.2231, 0.25, 1.0045]], "relaxed_in": "r²SCAN", "starting_structure": "a calculated one from the Alexandria database"}, "ground_state": {"method": "r²SCAN", "program": "our DFT code", "energy_above_hull_meV_per_atom": 35, "magnetic_order": "antiferromagnetic"}, "run_times": {"this_property": ["Our DFT code, r²SCAN single point with density of states (28 atoms, 75 k-points, 384-point k-mesh for the density of states, spin-polarised): 89 s on 16 vCPUs (AMD EPYC)."]}}